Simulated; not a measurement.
{"formula": "Ag3MoCl7", "space_group": "Cm", "property": "refractive index and optical absorption", "method": {"name": "r²SCAN+U+rVV10 by independent particles, moved to HSE06's gap, without excitons, local fields, phonons or spin–orbit coupling", "program": "dft", "known_error": "We have no test on magnets, and in our tests on 54 other crystals with direct gaps over 1.2 eV, it missed the refractive index measured below the gap by 3% on average."}, "notes": ["The onsets share the error of HSE06's gap. In our one test on a magnet of a 4d or 5d metal HSE06's gap was about 2 eV wider than the measured one, and in 44 magnetic insulators of 3d metals it missed by 0.7 eV on average.", "Coordinates of k are in the reciprocal axes of the conventional cell.", "The remaining notes are on the crystal's structure and ground state.", "r²SCAN+U+rVV10 can choose the wrong magnetic order, or give one to a crystal that really has none."], "caution": "Some of these results are doubtful; see the notes after them.", "values": {"refractive_index_at_long_wavelengths": 2.32, "electronic_permittivity": 5.37, "refractive_index_at_589_nm": 1.55, "refractive_index_at_589_nm_by_polarisation": {"perpendicular to the bc plane": 1.22, "along b": 1.74, "along c": 1.97}, "birefringence_at_long_wavelengths": 0.316, "birefringence_at_589_nm": 0.748, "abbe_number": null, "onset_of_direct_absorption_at_1_per_μm_eV": 1.2, "onset_above_band_gap_eV": 0.06, "onset_of_direct_absorption_at_10_per_μm_eV": 1.52, "direct_absorption_at_589_nm_per_μm": 15, "efficiency_of_an_ideal_solar_cell_0.5_μm_thick_by_direct_absorption_percent": 30.8}, "structure": {"cell": {"a": 12.163, "b": 7.193, "c": 7.602, "beta": 123.52}, "sites": [["Ag", "2a", 0, 0, 0], ["Ag", "4b", 0.042, 0.2685, 0.4595], ["Mo", "2a", 0.645, 0, -0.0173], ["Cl", "2a", 0.1449, 0, 0.391], ["Cl", "2a", 0.5345, 0, 0.1693], ["Cl", "2a", 0.7361, 0, 0.7607], ["Cl", "4b", -0.0169, 0.2684, 0.7439], ["Cl", "4b", 0.2866, 0.2565, 0.1839]], "relaxed_in": "r²SCAN+U+rVV10 (U = 2.7 eV on Mo)", "starting_structure": "a calculated one from the Alexandria database"}, "ground_state": {"method": "r²SCAN+U+rVV10", "program": "dft", "energy_above_hull_meV_per_atom": 84, "magnetic_order": "ferromagnetic"}, "notes_on_the_results": {"notes": ["Every transition is moved up by 0.90 eV, which makes the least direct gap 1.19 eV, as in HSE06. The band gap in HSE06 is 1.14 eV, and without phonons nothing is absorbed between the two.", "The transition across r²SCAN+U+rVV10's least direct gap, at the zone-boundary point k = (1, 0, 0), is weak: its Kane energy 2|p|²/m is 0.01 eV, as a mean over polarisations. No transition at that point up to 3.0 eV higher has a mean Kane energy of 1 eV.", "Some polarisation reaches 1 per μm at 1.19 eV, and at 1.31 eV all of them do, a spread of 0.12 eV. The first polarisation lies along b and the last at 17° from a, 90° apart.", "Up to 8 eV, the mean ε₂, smoothed by 0.1 eV, has peaks of 4.8 at 1.7 eV and 3.1 at 5.7 eV.", "Light of 589 nm lies above the direct gap, so the index there is the real part of a complex one, which we haven't tested and which can change fast with the wavelength. The mean index doesn't rise from 656 nm to 486, where it is 2.30 and 1.62, so it has no Abbe number.", "Sunlight (AM1.5G) offers 43.0 mA/cm² above the band gap of 1.14 eV, of which a film 500 nm thick on a mirror, with no reflection at its front, absorbs 39.6 by direct transitions. With only the radiative loss of a perfect absorber with that gap, a film's efficiency would be 30.8%. That is as uncertain as the absorption near the edge.", "The shift exceeds the gap that it corrects, so the strength of the absorption near the edge is uncertain. Where that absorption is strong, the index is uncertain too, even at long wavelengths. In a magnet one shift for all transitions is crude, and those within an ion's own shell, which colour many such crystals, are missing.", "The remaining notes are on the crystal's structure and ground state.", "The crystal's relaxation moved far from the starting structure.", "The gap in r²SCAN+U+rVV10 may be too narrow, but a U on Mo or W can also open a gap in a crystal that is really a metal."]}, "run_times": {"this_property": ["HSE06 single point with band energies (11 atoms, 3×3×3 k-mesh, bands at 7 k-points, spin-polarised): 2.0 min on 16 vCPUs (Intel Xeon).", "r²SCAN+U+rVV10 single point with independent-particle optics (11 atoms, 192 k-points, 96-point k-mesh for the optics, 117 bands, k·p interpolation between the k-points, spin-polarised): 90 s on 16 vCPUs (Intel Xeon).", "r²SCAN+U+rVV10 single point with independent-particle optics (11 atoms, 192 k-points, 1 k-point for the optics, 20 empty bands, spin-polarised): 2.4 min on 16 vCPUs (Intel Xeon).", "Together these used 94 vCPU-minutes."]}}